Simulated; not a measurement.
{"formula": "MgCoIn5", "space_group": "P4/mmm", "property": "magnetic moments under pressure", "method": {"name": "r²SCAN, from cells of slightly less and more volume with the shape and atoms relaxed, at 0 K", "program": "dft", "known_error": "In our tests of r²SCAN on three strongly magnetic metals, the net moment's fall with pressure was within 12% of the measured one in two of them, but three times too small in YFe₂, and in 29 crystals whose d ln m/d ln V was 1 or more, another meta-GGA found no magnetic order in half, and typically differed by a factor of two in the rest."}, "notes": ["The remaining notes are on the crystal's structure and ground state.", "r²SCAN puts the magnetic metals Cr, Fe and Co too low in energy beside many of their compounds, so one that has been made can seem unstable, most of all where that element is among its competing phases.", "r²SCAN can give a metal moments that are too large, or that the real one lacks, and can choose the wrong order."], "values": {"log_moment_slope_with_log_volume": 3.53, "hydrostatic_bulk_modulus_GPa": 55.8}, "structure": {"cell": {"a": 4.492, "c": 7.584}, "sites": [["Mg", "1a", 0, 0, 0], ["Co", "1b", 0, 0, 0.5], ["In", "1c", 0.5, 0.5, 0], ["In", "4i", 0, 0.5, 0.3037]], "relaxed_in": "r²SCAN", "starting_structure": "a calculated one from the Alexandria database"}, "ground_state": {"method": "r²SCAN", "program": "dft", "energy_above_hull_meV_per_atom": 71, "magnetic_order": "antiferromagnetic"}, "notes_on_the_results": {"notes": ["With 2% less and more volume (steps of 0.02 in ln V), and the shape and atoms relaxed, in the same magnetic order, the pressure changes by +1.18 and −1.05 GPa, which is a bulk modulus of 55.8 GPa. Each 1% of volume changes a by 0.27% and c by 0.46%.", "The integral of the spin density's size, which is 0.22 μB per atom, changes by −7.21% when squeezed and by +6.90% when stretched, so d ln m/d ln V is 3.53."]}, "run_times": {"this_property": ["r²SCAN relaxation in a fixed cell, 7 runs (14 atoms, 288 k-points, spin-polarised): from 11 s (1 step) to 24 s (3 steps) on 16 vCPUs (AMD EPYC), summing to 1.7 min."]}}